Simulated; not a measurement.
{"material": "amorphous SiO₂/largely crystalline HfO₂ with an oxide layer of 50% Al and 50% P", "family": "dipole layers between amorphous silica and largely crystalline hafnia", "design": {"dopant": "P", "codopant": "Al", "share": 50}, "added_cations_1e14_per_cm2": {"Al": 3.63, "P": 3.63}, "method": "Learned potentials made this structure. NEP89 quenched the two films, and PET-MAD relaxed them, and then, with every mass set to 25 u, melted the middle of the stack at 5000 K, held it at 3200 K for 4.5 ps, cooled it to 1400 K in 9 ps and then to 100 K, and relaxed it. r²SCAN at 500 eV (PAW, Γ point, dipole correction) then relaxed it for up to 12 steps, towards 0.12 eV/Å. Atoms tagged 0 stayed where the potentials put them, and those tagged 2 moved as one body. The undoped stacks' and crystalline oxides' values were calculated beforehand in the DFT code, with the same PAW files. A threshold shift is the vacuum step of a blank, which is the same stack with a layer of HfO₂, less this stack's. In trials with P alone, no chain of bonds joined the silica to the hafnia in 3 of 16 cells. The shift of such a cell is that of two separate faces with the oxide between them, and not of a bonded gate stack.", "check_against_measurements": "This method missed its check: for six elements, differences between mean shifts were 0.32 V off, where 0.25 was allowed and predicting no change gives 0.44. That supports a large change's direction, and not its size. The other quantities are unchecked. Measured with Al alone, in other stacks: +40 mV for each 10¹⁴/cm² (Suarez-Segovia et al., IEEE Electron Device Letters), and +0.12 V for 0.56 nm of its oxide (Zheng et al., IEEE Transactions on Electron Devices, 2022). No measured shift was compared for P.", "limits": "There is no silicon channel, gate metal or fixed charge, and the layer was put at the interface by hand. The potentials have no explicit long-range electrostatics. PET-MAD's energies favour large dipoles more than r²SCAN's do, so it probably exaggerates differences between layers. The slab's free faces can set its gap. The melt's height is fixed by an assumed volume for each oxide, which the added thickness mostly repeats.", "note": "This is one small glass. Its step scatters from glass to glass by 0.6 to 1.2 V, depending on the layer, so only the mean of many is a prediction. A state's shares are as the DFT code divides it among the atoms, and another division would give other shares.", "zero_of_the_shifts": "The blank only adds HfO₂ to HfO₂, which should shift nothing, yet its vacuum step lies 0.26 ± 0.05 V from that of the stack with no layer, for an unknown cause. So the zero of these shifts is unsure by about that much, and those from the blank were mostly more negative than the measured ones. This layer's mean shift is negative from the blank and positive from the stack with no layer, so the calculation doesn't show which way it moves a threshold.", "threshold_shift_of_all_cells_V": {"mean": -0.025, "standard_error": 0.11, "cells": 124, "mean_from_the_stack_with_no_layer": 0.246}, "r2SCAN": {"vacuum_step_hafnia_less_silica_eV": -2.371, "slab_gap_eV": 4.241, "highest_filled_state_shares": {"O": 0.94, "Si": 0.0, "Hf": 0.05, "Al": 0.0, "P": 0.0}, "lowest_empty_state_shares": {"O": 0.39, "Si": 0.0, "Hf": 0.61, "Al": 0.0, "P": 0.0}, "threshold_shift_V": 0.372, "largest_force_left_eV_per_angstrom": 0.108, "dopants": {"Al": {"effective_coordination_number": 4.14, "oxygen_bond_angstrom": 1.787, "share_of_its_oxygens_on_Si": 0.24, "share_of_its_oxygens_on_Hf": 0.47}, "P": {"effective_coordination_number": 3.97, "oxygen_bond_angstrom": 1.533, "share_of_its_oxygens_on_Si": 0.25, "share_of_its_oxygens_on_Hf": 0.44}}, "Si_O_Si_bridges": 44, "oxygens_on_one_Si": 8, "O_O_bonds": 0}, "HSE06_on_that_structure": {"vacuum_step_hafnia_less_silica_eV": -2.485, "slab_gap_eV": 5.327}, "structure_from_the_learned_potentials": {"cell_angstrom": [10.5, 10.5, 29.0], "elements": "O O O O Si O O Si O O O Si O O Si O O Si O O O O O O O O O O Si O Si O Si O O Si O Si O O O O Si O Si O O Si O O Si Si Si O O Si O O O O O Si Si O Si Si O Si Si Si O O O O O O O O O O O Hf Hf O Hf Hf O O O O O O O O O O O O O Hf O Hf O Hf O O O Hf O O O O Hf O O O O O Hf O Hf O Hf Hf Hf Hf Hf Hf Hf Hf O O O Hf Hf O O Hf O O O Hf O Hf O Al O Al O O O O P Al O O O P Al O O O O O O P P O", "tags": "101111010100111100110011010010011000100010010101010101110000000101001001112111112221212111222121222222121211122211112212112111112122122222221112111111111111111111111111", "positions_angstrom": [[1.163, 1.883, 9.694], [8.316, 8.392, 5.198], [4.944, 3.322, 12.447], [1.181, 0.197, 11.743], [1.124, 1.781, 11.331], [8.555, 4.471, 11.863], [6.318, 6.711, 5.02], [2.797, 5.163, 15.602], [1.421, 1.264, 5.274], [6.369, 0.05, 10.186], [6.534, 1.057, 5.699], [5.37, 5.598, 5.712], [3.862, 9.855, 9.815], [4.271, 5.295, 9.501], [8.773, 8.594, 11.163], [10.244, 2.444, 11.841], [9.181, 1.003, 5.34], [1.27, 0.757, 8.571], [8.393, 10.015, 11.814], [7.849, 2.042, 10.941], [0.269, 9.429, 5.474], [5.67, 9.144, 5.506], [8.134, 7.299, 11.923], [3.229, 7.521, 8.657], [2.613, 5.385, 7.315], [6.579, 5.562, 10.7], [7.86, 4.992, 7.876], [8.038, 2.604, 7.057], [5.055, 6.004, 10.738], [3.978, 0.631, 5.475], [2.709, 4.539, 5.93], [9.078, 6.096, 9.882], [3.579, 8.312, 10.029], [3.137, 3.019, 6.228], [5.168, 0.045, 7.772], [8.206, 8.943, 8.099], [1.112, 9.811, 9.307], [0.126, 0.5, 5.857], [1.202, 4.577, 5.338], [2.591, 0.856, 7.644], [2.358, 2.577, 11.902], [9.595, 8.329, 7.52], [6.825, 8.054, 5.781], [4.904, 7.603, 10.634], [2.78, 1.459, 6.143], [4.504, 1.781, 10.052], [8.992, 4.563, 5.536], [8.094, 5.863, 11.172], [10.44, 6.802, 5.546], [4.491, 0.513, 16.774], [10.389, 5.257, 6.019], [1.131, 9.336, 10.867], [3.793, 6.082, 8.155], [10.359, 8.44, 11.248], [9.421, 3.576, 9.553], [7.29, 0.607, 11.385], [3.939, 5.173, 5.043], [8.042, 10.459, 7.533], [7.034, 8.044, 7.41], [0.086, 0.824, 7.47], [4.993, 6.322, 7.112], [9.786, 8.22, 5.905], [7.77, 4.099, 6.526], [8.212, 8.723, 9.661], [9.235, 4.966, 8.745], [4.993, 0.405, 9.372], [6.305, 4.276, 5.868], [5.329, 0.082, 6.149], [9.025, 3.135, 11.062], [7.97, 1.132, 6.421], [10.423, 5.112, 7.653], [2.355, 8.295, 11.082], [2.943, 4.104, 16.776], [10.164, 5.178, 18.321], [5.728, 7.083, 23.926], [1.938, 6.878, 19.843], [4.936, 3.66, 20.397], [7.875, 3.353, 16.366], [1.812, 10.209, 19.784], [2.263, 1.573, 18.225], [8.49, 1.832, 22.164], [1.77, 8.828, 23.552], [4.357, 0.08, 22.453], [3.691, 6.522, 15.971], [9.604, 3.582, 22.453], [5.714, 5.543, 19.868], [5.769, 5.326, 21.97], [4.175, 0.801, 12.995], [9.919, 10.108, 16.984], [9.828, 7.012, 20.329], [8.17, 7.078, 23.978], [2.918, 0.079, 23.977], [3.241, 5.33, 22.165], [5.907, 5.305, 16.215], [0.477, 7.081, 23.924], [9.912, 3.488, 20.285], [5.728, 3.579, 23.928], [0.52, 8.828, 21.967], [2.918, 3.579, 23.98], [1.77, 5.329, 23.552], [8.169, 0.079, 23.976], [7.022, 8.828, 23.554], [4.832, 2.627, 18.157], [1.77, 1.827, 23.552], [4.674, 7.187, 20.443], [0.518, 5.33, 21.966], [6.996, 0.091, 20.003], [0.855, 8.464, 19.962], [7.484, 4.94, 18.877], [3.241, 1.831, 22.164], [8.492, 8.829, 22.163], [8.49, 5.33, 22.162], [8.619, 6.81, 18.623], [7.022, 0.216, 16.899], [7.87, 8.717, 18.496], [9.813, 0.072, 20.184], [8.169, 3.581, 23.98], [5.768, 1.821, 21.97], [7.677, 5.022, 15.218], [0.518, 1.82, 21.968], [6.124, 1.992, 16.723], [4.404, 0.31, 20.124], [7.021, 1.828, 23.554], [6.102, 8.741, 19.83], [3.291, 10.309, 18.273], [0.865, 5.184, 19.918], [0.761, 1.621, 19.736], [8.86, 3.59, 18.297], [4.355, 3.58, 22.456], [5.741, 1.797, 19.91], [2.918, 7.079, 23.978], [5.769, 8.827, 21.97], [2.068, 3.647, 19.549], [9.607, 0.08, 22.451], [7.021, 5.329, 23.554], [3.241, 8.829, 22.163], [0.478, 3.581, 23.922], [4.356, 7.081, 22.453], [5.728, 0.08, 23.926], [0.477, 0.08, 23.924], [7.347, 2.122, 18.623], [8.467, 0.196, 18.508], [4.956, 9.068, 18.207], [9.607, 7.08, 22.451], [3.671, 4.568, 14.282], [10.231, 6.377, 15.415], [5.813, 7.783, 16.226], [5.623, 9.582, 16.472], [6.189, 4.985, 13.74], [9.225, 5.618, 14.236], [5.652, 1.941, 14.774], [6.592, 0.851, 12.828], [5.433, 0.707, 13.846], [3.976, 2.065, 11.705], [9.919, 1.843, 18.27], [1.295, 5.587, 15.361], [4.351, 5.681, 12.19], [0.361, 8.933, 16.886], [3.094, 3.117, 18.158], [7.135, 7.012, 20.066], [4.878, 6.271, 18.144], [5.562, 9.92, 14.64], [10.467, 8.018, 18.12], [0.182, 8.094, 15.631], [1.847, 9.279, 17.152], [5.094, 6.509, 16.656], [4.809, 4.607, 13.224], [8.681, 6.273, 16.571]]}, "structure_after_r2SCAN": {"cell_angstrom": [10.5, 10.5, 29.0], "elements": "O O O O Si O O Si O O O Si O O Si O O Si O O O O O O O O O O Si O Si O Si O O Si O Si O O O O Si O Si O O Si O O Si Si Si O O Si O O O O O Si Si O Si Si O Si Si Si O O O O O O O O O O O Hf Hf O Hf Hf O O O O O O O O O O O O O Hf O Hf O Hf O O O Hf O O O O Hf O O O O O Hf O Hf O Hf Hf Hf Hf Hf Hf Hf Hf O O O Hf Hf O O Hf O O O Hf O Hf O Al O Al O O O O P Al O O O P Al O O O O O O P P O", "tags": "101111010100111100110011010010011000100010010101010101110000000101001001112111112221212111222121222222121211122211112212112111112122122222221112111111111111111111111111", "positions_angstrom": [[1.158, 1.886, 9.692], [8.316, 8.392, 5.198], [4.96, 3.385, 12.422], [1.205, 0.212, 11.744], [1.144, 1.796, 11.327], [8.584, 4.501, 11.881], [6.318, 6.711, 5.02], [2.828, 5.245, 15.571], [1.421, 1.264, 5.274], [6.363, 0.085, 10.229], [6.534, 1.057, 5.699], [5.37, 5.598, 5.712], [3.874, 9.884, 9.818], [4.288, 5.312, 9.506], [8.791, 8.616, 11.158], [10.27, 2.466, 11.85], [9.181, 1.003, 5.34], [1.27, 0.757, 8.571], [8.422, 10.039, 11.811], [7.866, 2.07, 10.971], [0.269, 9.429, 5.474], [5.67, 9.144, 5.506], [8.149, 7.321, 11.917], [3.234, 7.528, 8.655], [2.613, 5.385, 7.315], [6.608, 5.578, 10.695], [7.86, 4.992, 7.876], [8.038, 2.604, 7.057], [5.092, 6.045, 10.711], [3.978, 0.631, 5.475], [2.709, 4.539, 5.93], [9.095, 6.109, 9.874], [3.598, 8.336, 10.013], [3.137, 3.019, 6.228], [5.168, 0.045, 7.772], [8.206, 8.943, 8.099], [1.123, 9.815, 9.308], [0.126, 0.5, 5.857], [1.202, 4.577, 5.338], [2.591, 0.856, 7.644], [2.382, 2.597, 11.886], [9.595, 8.329, 7.52], [6.825, 8.054, 5.781], [4.943, 7.64, 10.595], [2.78, 1.459, 6.143], [4.516, 1.82, 10.019], [8.992, 4.563, 5.536], [8.123, 5.884, 11.167], [10.44, 6.802, 5.546], [4.508, 0.646, 16.812], [10.389, 5.257, 6.019], [1.154, 9.348, 10.867], [3.793, 6.082, 8.155], [10.376, 8.457, 11.244], [9.424, 3.589, 9.567], [7.314, 0.635, 11.407], [3.939, 5.173, 5.043], [8.042, 10.459, 7.533], [7.034, 8.044, 7.41], [0.086, 0.824, 7.47], [4.993, 6.322, 7.112], [9.786, 8.22, 5.905], [7.77, 4.099, 6.526], [8.213, 8.74, 9.664], [9.235, 4.966, 8.745], [5.005, 0.43, 9.368], [6.305, 4.276, 5.868], [5.329, 0.082, 6.149], [9.045, 3.159, 11.079], [7.97, 1.132, 6.421], [10.423, 5.112, 7.653], [2.385, 8.315, 11.081], [2.979, 4.179, 16.741], [10.182, 5.304, 18.338], [5.762, 7.208, 23.938], [1.944, 7.032, 19.874], [4.961, 3.779, 20.416], [7.907, 3.457, 16.367], [1.843, 10.341, 19.821], [2.297, 1.703, 18.259], [8.524, 1.957, 22.176], [1.804, 8.954, 23.565], [4.391, 0.205, 22.465], [3.73, 6.596, 15.95], [9.638, 3.707, 22.465], [5.736, 5.657, 19.871], [5.803, 5.452, 21.982], [4.243, 0.872, 12.958], [9.941, 10.209, 17.01], [9.845, 7.131, 20.342], [8.204, 7.203, 23.991], [2.952, 0.205, 23.989], [3.275, 5.455, 22.177], [5.975, 5.439, 16.21], [0.511, 7.207, 23.937], [9.948, 3.615, 20.296], [5.762, 3.704, 23.94], [0.554, 8.953, 21.98], [2.952, 3.704, 23.992], [1.804, 5.454, 23.564], [8.203, 0.204, 23.989], [7.056, 8.954, 23.566], [4.863, 2.763, 18.172], [1.804, 1.953, 23.565], [4.709, 7.308, 20.448], [0.552, 5.455, 21.978], [7.022, 0.214, 20.017], [0.857, 8.612, 19.967], [7.506, 5.042, 18.898], [3.275, 1.956, 22.176], [8.526, 8.954, 22.176], [8.524, 5.456, 22.175], [8.637, 6.924, 18.626], [7.033, 0.332, 16.914], [7.892, 8.839, 18.517], [9.844, 0.189, 20.193], [8.203, 3.706, 23.992], [5.802, 1.947, 21.983], [7.716, 5.1, 15.188], [0.552, 1.946, 21.981], [6.134, 2.104, 16.727], [4.43, 0.444, 20.148], [7.055, 1.953, 23.567], [6.134, 8.858, 19.845], [3.309, 10.434, 18.308], [0.885, 5.328, 19.926], [0.782, 1.759, 19.743], [8.878, 3.71, 18.282], [4.389, 3.706, 22.469], [5.771, 1.919, 19.92], [2.952, 7.204, 23.99], [5.803, 8.953, 21.982], [2.096, 3.801, 19.54], [9.641, 0.206, 22.463], [7.055, 5.455, 23.567], [3.275, 8.955, 22.175], [0.512, 3.707, 23.934], [4.39, 7.207, 22.466], [5.762, 0.206, 23.938], [0.511, 0.205, 23.937], [7.382, 2.242, 18.636], [8.487, 0.317, 18.514], [4.974, 9.192, 18.232], [9.641, 7.206, 22.463], [3.695, 4.64, 14.255], [10.261, 6.478, 15.436], [5.812, 7.907, 16.252], [5.624, 9.696, 16.497], [6.214, 5.022, 13.735], [9.26, 5.732, 14.239], [5.673, 2.025, 14.776], [6.671, 0.88, 12.884], [5.469, 0.784, 13.851], [4.003, 2.124, 11.668], [9.949, 1.966, 18.279], [1.325, 5.686, 15.354], [4.394, 5.751, 12.177], [0.379, 9.031, 16.908], [3.122, 3.247, 18.159], [7.157, 7.121, 20.066], [4.892, 6.364, 18.137], [5.539, 10.012, 14.674], [10.477, 8.108, 18.129], [0.214, 8.197, 15.648], [1.858, 9.387, 17.203], [5.12, 6.612, 16.652], [4.836, 4.668, 13.2], [8.712, 6.36, 16.577]]}, "run_times": ["melt and quench of 2 cells with the learned potential PET-MAD, 64 runs (168 atoms): 2,604 to 7,128 s each on 4 vCPUs (AMD EPYC, Intel Xeon).", "r²SCAN relaxation, 127 runs (168 atoms): 114 to 1,436 s each on 16 vCPUs (AMD EPYC, Intel Xeon).", "HSE06 single point, 4 runs (168 atoms): 409 to 771 s each on 16 vCPUs (AMD EPYC, Intel Xeon)."]}